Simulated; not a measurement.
{"formula": "NbCuGa", "space_group": "I4/mmm", "property": "optical response and colour of a metal", "method": {"name": "r²SCAN", "program": "dft", "known_error": "In our tests on 21 metals, its reflectance near 633 nm missed the measured one by 4 percentage points in the median, but by 19 to 28 in copper, TiN and AuAl₂, and in an earlier test by 38 in VN."}, "notes": ["The spectrum is that of independent particles, without local fields or spin–orbit coupling. The free electrons' damping isn't calculated, but taken as 0.1 eV. The transitions between bands are smeared by 0.1 eV, and their lifetimes, which would smooth peaks and dips, are left out.", "A reflectance is a flat surface's at normal incidence, and the colour is that of its mirror reflection in daylight. They and ε are means over polarisations. The film is free-standing and has that mean ε, and the sunlight is AM1.5G. The sphere is far smaller than the wavelength, and a value for a range is a mean over photon energy. The dip is the lowest clear local minimum from 390 to 750 nm, and its place is only rough.", "r²SCAN puts the filled d bands of Cu too high, so any transitions from them begin too low, in a true metal by some tenths of an eV.", "The lowest plasmon is taken as the first energy at which ε₁ rises through zero with an ε₂ under 2, or under 5 if that zero is sharp. The strongest peak of energy loss can lie far higher. Over 8 eV ε₁ often grazes zero, so the plasmon can be many eV wide, and another zero could have counted. Its energy hasn't been tested against measurement."], "structure": {"cell": {"a": 3.655, "c": 13.311}, "sites": [["Nb", "4e", 0, 0, 0.175], ["Cu", "4c", 0, 0.5, 0], ["Ga", "4e", 0, 0, 0.3739]], "relaxed_in": "r²SCAN", "starting_structure": "a calculated one from the Alexandria database"}, "values": {"unscreened_plasma_energy_of_free_electrons_eV": 3.83, "least_unscreened_plasma_energy_over_polarisations_eV": 3.76, "polarisation_of_plasmon_and_onset": "none, as they are those of the mean ε", "lowest_plasmon_eV": 18.24, "interband_onset_eV": null, "reflectance_percent": {"450 nm": 49, "550 nm": 49, "633 nm": 51, "650 nm": 51}, "permittivity_at_633_nm": {"ε1": 5.3, "ε2": 21}, "dip_in_reflectance": {"wavelength_nm": 510, "reflectance_percent": 47}, "interband_ε2": {"0.5 eV": 47, "0.75 eV": 30, "1 eV": 22, "1.25 eV": 21, "1.5 eV": 23, "2 eV": 21, "3 eV": 19, "5 eV": 8.1}, "colour_CIELAB": {"L*": 76, "a*": 3, "b*": 0, "C*": 3}, "sunlight_absorbed_by_an_opaque_piece_percent": 47, "daylight_through_a_10_nm_film_percent": 24, "width_of_hyperbolic_range_eV": 0.0, "absorption_of_a_small_sphere_in_water_um2_per_um3": {"400 to 700 nm": 12, "700 to 1350 nm": 5.3}, "mean_interband_ε2_from_800_to_2500_nm": 26}, "ground_state": {"method": "r²SCAN", "program": "dft", "energy_above_hull_meV_per_atom": 65, "magnetic_order": "none"}, "notes_on_the_results": {"notes": ["The free electrons' plasma energy is 3.83 eV (3.9 across c and 3.8 along c). The mean ε₁ first rises through zero at 0.98 eV, but with an ε₂ of 24 that is too damped to count as a plasmon. The lowest zero that is sharp, or has little loss, is the plasmon at 18.24 eV.", "Up to 8 eV, the mean ε₂ of the transitions between bands has a local peak of 9.1 at 6.1 eV. It is already over 1 at 0.3 eV, the lowest energy that is looked at, so no onset is given. A clear window, in which it stays under 1 just above the plasmon, is looked for only where the plasmon lies under 5 eV.", "At 633 nm, depending on the polarisation, it reflects 53% across c and 47% along c, a contrast of 6 points.", "The absorption of a small sphere of it in water has no strong, clear peak between 0.5 and 5 eV, but rises to 57 μm² per μm³ by 5 eV. The sphere's plasmon needs ε₁ near −3.5 and a small ε₂.", "From 5.38 eV to 6.47 eV, ε₁ is negative for one polarisation and positive for another, and that is the widest of several such stretches. But to count as hyperbolic it has to be larger in size than ε₂ in both, and no such range is 0.05 eV wide. Within that stretch it comes nearest at 6.25 eV, where ε is −1.7 + 9.0i across c and 1.8 + 9.5i along c.", "The remaining notes are on the crystal's structure and ground state.", "The crystal lies 65 meV per atom above another structure of this formula, one from our own calculations in space group Cmcm."]}, "run_times": {"this_property": ["r²SCAN single point with independent-particle optics (6 atoms, 800 k-points, 400-point k-mesh for the optics, 84 bands, k·p interpolation between the k-points): 38 s on 4 vCPUs (Intel Xeon)."]}}